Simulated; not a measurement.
{"material": "amorphous Sb₂₈Ge₁₉Te₃₂Se₂₁", "nominal_atomic_percent": {"Ge": 19.0, "Sb": 28.0, "Se": 21.0, "Te": 32.0}, "how_its_cells_were_made": "A learned potential (a NEP) cooled 6 melts of about 100 atoms (starting temperature 1200 K) at 0.7 K/ps, under 0.3 GPa, and another, PET-MAD, annealed them. VASP, in r²SCAN+rVV10 without spin, then relaxed each glass's atoms and volume at 0 K. The melts were cooled under a load, which was chosen to bring six trial glasses near their measured densities. So fast a quench leaves more disorder than a real glass has, and the composition may really crystallise or unmix.", "remarks": ["Some of these results are doubtful; see the notes after them."], "cell": "Number 2 of 5. One cell's values scatter about the glass's.", "atoms_in_the_cell": {"Ge": 19, "Sb": 28, "Se": 21, "Te": 32}, "structure": {"method": "A learned potential's quench, last relaxed in r²SCAN+rVV10 by our DFT code.", "cubic_cell_side_angstrom": 14.665, "positions_angstrom": {"Ge": [[8.25, 3.43, 3.74], [10.34, 14.01, 13.65], [0.42, 3.4, 2.08], [0.53, 3.41, 12.92], [1.75, 0.2, 12.3], [11.7, 2.86, 3.22], [12.17, 4.84, 4.91], [9.3, 13.42, 2.19], [0.42, 11.12, 3.95], [3.47, 5.99, 5.77], [1.66, 9.79, 7.66], [3.98, 9.03, 4.25], [6.86, 2.86, 10.31], [4.01, 4.77, 12.42], [1.22, 14.28, 8.54], [7.34, 14.62, 3.4], [13.55, 6.45, 0.37], [7.19, 13.34, 7.45], [11.18, 6.27, 8.99]], "Sb": [[6.43, 9.14, 1.38], [5.99, 14.03, 12.18], [6.34, 8.0, 11.13], [11.44, 1.12, 7.82], [2.0, 14.03, 2.21], [8.62, 10.83, 9.58], [0.77, 2.46, 5.43], [3.11, 8.04, 9.09], [12.52, 0.24, 10.46], [4.33, 10.74, 9.72], [8.08, 10.72, 5.05], [14.35, 6.96, 10.93], [7.57, 5.11, 0.46], [5.12, 6.69, 0.59], [13.52, 11.53, 13.06], [10.95, 11.17, 7.88], [11.27, 5.4, 14.03], [5.79, 1.24, 8.48], [10.39, 7.97, 13.01], [7.56, 5.1, 7.27], [12.5, 10.18, 1.76], [13.87, 0.18, 4.35], [0.26, 11.99, 10.51], [10.56, 8.85, 6.17], [3.47, 2.94, 8.09], [4.67, 12.99, 1.58], [2.56, 2.14, 3.09], [8.83, 10.59, 14.29]], "Se": [[9.37, 11.08, 2.71], [4.37, 7.37, 12.8], [2.45, 2.02, 13.73], [1.88, 12.91, 4.61], [8.11, 13.29, 14.59], [13.15, 2.27, 1.35], [14.2, 10.24, 8.68], [6.75, 10.85, 7.75], [11.35, 0.8, 4.4], [9.62, 2.8, 1.94], [6.36, 4.46, 2.77], [3.29, 6.71, 3.53], [1.81, 4.91, 11.32], [14.63, 4.78, 3.99], [3.06, 11.73, 7.67], [11.46, 13.84, 1.1], [12.66, 11.29, 4.13], [0.91, 5.08, 0.4], [7.86, 1.5, 5.13], [2.62, 0.74, 6.77], [9.29, 4.98, 5.24]], "Te": [[5.87, 1.03, 1.61], [10.79, 11.86, 12.15], [0.28, 1.73, 10.16], [6.87, 8.2, 3.98], [5.38, 5.05, 10.01], [6.55, 10.5, 12.61], [10.61, 1.52, 12.16], [0.02, 8.17, 13.46], [6.81, 2.1, 12.8], [5.95, 12.72, 4.61], [13.54, 13.85, 7.03], [11.75, 8.54, 10.52], [1.12, 8.93, 5.22], [3.69, 9.95, 1.55], [8.8, 7.62, 8.08], [8.4, 6.29, 11.96], [4.03, 14.53, 10.17], [13.28, 7.58, 2.71], [14.0, 14.2, 13.64], [9.5, 6.9, 1.47], [8.46, 13.66, 9.93], [2.18, 10.3, 11.62], [0.54, 10.96, 1.34], [12.81, 3.53, 7.31], [3.65, 13.05, 13.6], [1.45, 5.75, 7.33], [9.15, 3.45, 9.08], [5.0, 7.73, 7.0], [12.64, 4.81, 11.39], [4.77, 3.71, 5.73], [12.83, 7.34, 6.97], [9.66, 13.05, 6.23]]}}, "density": {"method": "The volume that VASP's r²SCAN+rVV10 gave after the learned potential's quench.", "known_error": "It was about 4% under the measured density in 32 chalcogenide glasses and films.", "g_per_cm3": 5.55}, "thermal_conductivity": {"method": "Calculated by the harmonic theory of Allen and Feldman, in r²SCAN+rVV10 without spin, by our plane-wave PAW DFT code. That relaxed the cell's atoms again at its volume, to 0.003 eV/Å, and found its force constants by perturbation theory, at 300 eV and Γ. They were interpolated to 4×4×4 wavevectors. The long-ranged forces of the Born charges are left out in this cell, where the filled and empty levels at that k-point, which may be a defect's, lie within 0.5 eV, and the levels there are smeared by 0.05 eV. A mode's diffusivity sums its couplings to the others by the heat flux, and we gave that sum's delta function a Gaussian's standard deviation of 0.31 meV, which is four spacings of the lower half of the modes. The modes have Bose–Einstein statistics, and the structure is frozen at every temperature. Anharmonicity, the long free paths of sound waves, any electrons' heat and a film's interfaces are left out.", "known_error": "It usually reads low, and it failed its check on changes. For about 35 chalcogenide glasses and films at room temperature, it gave a median of about 0.75 of the measured value, and 0.6 to 1.15 for eight in ten. Most bulk selenides read about 0.7, as did Ge₂Sb₂Te₅, the best-measured film, while one laboratory's films and two Te-rich glasses mostly read high. It followed the changes among bulk Ge–Ga–Se glasses, but among like tellurides it did worse than assuming none. Other temperatures are unchecked, and many such glasses soften or crystallise below 600 K.", "at_300_k_w_per_m_k": 0.151, "along_x_y_and_z_at_300_k_w_per_m_k": [0.147, 0.149, 0.157], "by_temperature_w_per_m_k": {"100 K": 0.141, "150 K": 0.147, "200 K": 0.149, "250 K": 0.15, "300 K": 0.151, "400 K": 0.151, "500 K": 0.152, "600 K": 0.152}}, "notes_on_the_results": {"remarks": ["1 of the 6 melts ended with crystallites or stacked layers, and is left out."]}, "run_times": ["r²SCAN+rVV10 relaxation, perturbation theory and Allen–Feldman sums in our DFT code (100 atoms): 1,071 s on 16 vCPUs (AMD EPYC)."]}